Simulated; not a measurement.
{"formula": "Bi2AuF12", "space_group": "P-1", "property": "dielectric response", "method": {"name": "r²SCAN+rVV10 finite displacements for the vibrations and the Born charges, by forces and Berry phases, and HSE06 perturbation theory for the electronic permittivity, at 0 K, in its magnetic order", "program": "dft", "known_error": "In our tests of this method on magnetic insulators in which HSE06 gave a value, most of them with a U, the electronic permittivity was typically 5% from the measured one (12 crystals, whose mean errors reached 10%), and the static one typically 7% (15, many measured at room temperature, whose mean errors reached 21%), but no tested crystal was made of layers or chains or had a moment on a 4d or 5d metal."}, "notes": ["Perturbation theory here doesn't take r²SCAN with spin, so the electronic permittivity is HSE06's, on the same structure.", "The indices and the reflectance, at normal incidence, hold well below the gap and above the vibrations, and the polarisability is by Clausius and Mossotti's relation. A single permittivity is a mean over directions, and the single index and the reflectance follow from the mean electronic permittivity. The principal indices are listed lowest first, and the birefringence is their spread.", "Tensors have x along a and y in the plane of a and b, and a Born tensor is that of the atom at its site's listed position, with a row for each direction of the field. An element's sites are numbered in the structure's order.", "The listed frequencies are harmonic, at Γ and transverse, with each degenerate set given once. Stability away from Γ wasn't calculated.", "The values leave out spin–orbit coupling.", "The remaining notes are on the crystal's structure and ground state.", "Without a U, the gap in r²SCAN+rVV10 of a compound with moments on an open d shell can be several times too narrow.", "With spin–orbit coupling a gap in r²SCAN+rVV10 is usually too narrow, so it needn't be nearer the real one than the gap without.", "r²SCAN+rVV10 can choose the wrong magnetic order, or give one to a crystal that really has none."], "caution": "Some of these results are doubtful; see the notes after them.", "values": {"static_permittivity": 6.1, "electronic_permittivity": 2.8, "ionic_permittivity": 3.29, "refractive_index": 1.67, "principal_refractive_indices": [1.626, 1.681, 1.716], "birefringence": 0.09, "reflectance_below_the_gap": 0.064, "electronic_polarisability_Å3_per_formula_unit": 19.4, "static_permittivity_tensor": [[5.4, 0.19, -0.52], [0.19, 5.91, 0.44], [-0.52, 0.44, 6.98]], "electronic_permittivity_tensor": [[2.77, -0.04, -0.08], [-0.04, 2.93, -0.06], [-0.08, -0.06, 2.72]], "born_charges_e": [{"site": "Bi", "mean": 4.21, "tensor": [[3.99, 0.05, -0.59], [0.33, 4.14, 0.07], [0.14, 0.32, 4.49]]}, {"site": "Au", "mean": 2.2, "tensor": [[2.14, 0.25, -0.6], [-0.03, 2.82, 0.42], [-0.49, 0.16, 1.64]]}, {"site": "F1", "mean": -0.95, "tensor": [[-0.95, -0.52, 0.67], [-0.49, -1.0, 0.6], [0.26, 0.27, -0.89]]}, {"site": "F2", "mean": -0.83, "tensor": [[-0.79, -0.21, -0.08], [-0.11, -0.69, -0.01], [-0.28, -0.34, -1.01]]}, {"site": "F3", "mean": -0.78, "tensor": [[-0.79, 0.08, 0.06], [0.23, -0.85, -0.1], [-0.19, 0.05, -0.7]]}, {"site": "F4", "mean": -1.03, "tensor": [[-0.65, 0.13, 0.14], [-0.05, -1.61, -0.92], [0.01, -0.45, -0.84]]}, {"site": "F5", "mean": -0.88, "tensor": [[-0.68, 0.02, 0.14], [-0.09, -0.69, 0.14], [0.31, 0.14, -1.27]]}, {"site": "F6", "mean": -0.83, "tensor": [[-1.2, 0.32, -0.03], [0.18, -0.7, 0.02], [-0.02, -0.07, -0.6]]}], "infrared_active_frequencies_cm-1": [71, 83, 86, 108, 116, 124, 150, 159, 167, 180, 196, 200, 229, 308, 344, 421, 471, 528, 566, 574, 589], "permittivity_that_each_adds": [0.14, 0.12, 0.25, 0.02, 0.22, 0.51, 0.21, 0.16, 0.47, 0.41, 0.02, 0.16, 0.01, 0.03, 0.04, 0.22, 0.11, 0.02, 0.07, 0.05, 0.05], "other_optical_frequencies_cm-1": [56, 57, 74, 95, 106, 138, 153, 158, 167, 190, 208, 221, 242, 282, 305, 370, 450, 522, 572, 572, 594], "highest_polar_longitudinal_frequency_cm-1": 610}, "structure": {"cell": {"a": 5.03, "b": 5.35, "c": 8.632, "alpha": 79.04, "beta": 90.68, "gamma": 72.26}, "sites": [["Bi", "2i", 0.2401, 0.5388, 0.7165], ["Au", "1a", 0, 0, 0], ["F", "2i", 0.1764, 0.3076, 0.933], ["F", "2i", 0.1412, 0.2727, 0.6159], ["F", "2i", 0.1502, 0.2304, 0.2805], ["F", "2i", 0.3148, 0.7701, 0.875], ["F", "2i", 0.3471, 0.7597, 0.5339], ["F", "2i", 0.3637, 0.6853, 0.2197]], "relaxed_in": "r²SCAN+rVV10", "starting_structure": "a guess, made by putting other elements into another crystal's structure, and relaxing or resizing it with learned potentials"}, "ground_state": {"method": "r²SCAN+rVV10", "program": "dft", "energy_above_hull_meV_per_atom": 78, "magnetic_order": "antiferromagnetic"}, "notes_on_the_results": {"notes": ["Of the 3.29 that the ions add to the mean permittivity, 0.51 comes from the vibration at 124 cm⁻¹ (kinetic energy 89% F), 0.47 from that at 167 cm⁻¹ (79% F and 20% Bi) and 0.41 from that at 180 cm⁻¹ (83% F and 16% Bi). The lowest vibration that adds 0.1 or more is at 71 cm⁻¹ (51% F, 39% Au and 10% Bi), and adds 0.14. The polar vibrations' mean frequency, weighted by what each adds and taken over inverse squares, is 134 cm⁻¹.", "The lowest optical vibration's kinetic energy is 74% Bi and 26% F, and the highest one's 90% F.", "Where the gap without exact exchange is narrow or closed, as it is here, HSE06's electronic permittivity can be far off.", "The structure's symmetry forbids piezoelectricity.", "For comparison, the crystal was relaxed again and calculated wholly in PBEsol, with a U of 2.5 eV on Au, without dispersion forces. Its volume there is 16.3% larger. Its gap on the k-mesh is then 1.08 eV. That gives a mean electronic permittivity of 3.16 and a static one of 5.51, with the lowest vibration at 37 cm⁻¹. That relaxation, and any run in PBEsol with phonons or Berry phases, count in this record's times, but not in its values.", "The remaining notes are on the crystal's structure and ground state.", "The ground state's band edges weren't searched for again with spin–orbit coupling, so its gap with that may be too wide."]}, "run_times": {"this_property": ["r²SCAN+rVV10 finite-difference Γ-point phonons with their ground state (30 atoms, 60 k-points, spin-polarised): 29 min on 16 vCPUs (Intel Xeon).", "r²SCAN+rVV10 single point with Berry-phase polarisation, 46 runs (30 atoms, 150 k-points, spin-polarised): 58 s to 11 min each on 16 vCPUs (Intel Xeon), summing to 2.2 h.", "HSE06 single point (30 atoms, 24 k-points, spin-polarised): 1.8 min on 16 vCPUs (Intel Xeon).", "HSE06 DFPT permittivity and Born charges with their ground state (30 atoms, 24 k-points, further k-points of its own for the field's response, spin-polarised): 30 min on 32 vCPUs (Intel Xeon).", "PBEsol+U single point, 2 runs (30 atoms, 24 k-points, spin-polarised): 12 s each on 16 vCPUs (Intel Xeon).", "PBEsol+U search for the lowest filling of the orbitals (30 atoms, 8 k-points, spin-polarised, light settings): 30 s on 4 vCPUs (Intel Xeon).", "PBEsol+U relaxation, 3 runs (30 atoms, spin-polarised): from 39 s (80 k-points, 2 steps) to 92 s (45 k-points, 12 steps) on 16 vCPUs (Intel Xeon), summing to 2.9 min.", "PBEsol+U single point with band energies, 2 runs (30 atoms, 80 k-points, spin-polarised): 48 s (bands at 37 k-points) and 60 s (bands at 84 k-points) on 16 vCPUs (Intel Xeon).", "PBEsol+U DFPT Γ-point phonons, permittivity and Born charges with their ground state (30 atoms, 48 k-points, further k-points of its own for the field's response, spin-polarised): 7.6 min on 16 vCPUs (Intel Xeon).", "Together these used 63 vCPU-hours."]}}